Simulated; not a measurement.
{"formula": "TlCd(NO2)3", "space_group": "R3", "property": "point defect", "of": {"defect": "interstitial Tl"}, "method": {"name": "DD-RSH-CAM supercell at one k-point, with the atoms held where r²SCAN left them after a search in PBEsol, and corrected for its size", "program": "VASP 6.6.1, with our DFT code for the band gap and the permittivities, and pydefect 0.10.1 for the correction"}, "notes": ["Charges from +1 to −1 were calculated, in a supercell of 88 atoms whose images lie 10.7 Å apart. There, at one mean-value k-point, away from Γ, VASP relaxed eight defect structures with PBEsol, and then, with r²SCAN, the best at each charge that the defect held. A relaxation stops, often at its first step in the second functional, once it is predicted to gain under 4 meV more in the first or 8 meV in the second, and that gain is counted. One that runs out of steps may have up to 50 meV left. The size correction (after Kumagai and Oba) uses a static permittivity of 10.5 to 10.8 by axis.", "Each charge's spin was chosen at a k-point that splits degenerate levels, and in PBEsol unless another came close there, so a higher one may be the true one. Only its likeliest places were calculated, so a lower one may have been missed. Only the nearest neighbours are listed, so longer bonds may be left out.", "In our tests on nine oxides of Zn, Cd or main-group metals, DD-RSH-CAM's gap was always wider than the measured one, by 0.7 eV on average. So this gap may be too wide, and levels may lie nearer one edge or both than is given.", "The remaining notes are on the crystal's structure and ground state.", "The gap of an oxide of Zn, Cd, In or tetravalent Sn in r²SCAN is often half the real one.", "With spin–orbit coupling a gap in r²SCAN is usually too narrow, so it needn't be nearer the real one than the gap without."], "caution": "Some of these results are doubtful; see the notes after them.", "values": {"host_band_gap_eV": 5.92, "stable_charges": null, "transition_levels": [{"charges": "+1/0", "above_valence_band_eV": 3.88, "below_conduction_band_eV": 2.05}, {"charges": "0/-1", "above_valence_band_eV": null, "below_conduction_band_eV": null}]}, "structure": {"cell": {"a": 7.615, "c": 9.151}, "sites": [["Tl", "3a", 0, 0, 0], ["Cd", "3a", 0, 0, 0.4758], ["N", "9b", 0.1699, 0.7814, 0.32], ["O", "9b", 0.0013, 0.7671, 0.2945], ["O", "9b", 0.1119, 0.3764, 0.4265]], "relaxed_in": "r²SCAN", "starting_structure": "a calculated one from the Materials Project"}, "ground_state": {"method": "r²SCAN", "program": "our DFT code", "energy_above_hull_meV_per_atom": 106, "magnetic_order": "none"}, "notes_on_the_results": {"notes": ["VASP then ran DD-RSH-CAM on three of the defect's structures and on the perfect cell, with the atoms held. Those are the states that were stable in r²SCAN or might become so, and the hybrid hasn't tested any other charge. The valence-band top is the perfect cell's highest level, moved by r²SCAN's step from its k-point to the true top, and the gap of 5.9 eV is DD-RSH-CAM's by our DFT code. These values leave out spin–orbit coupling, which narrows the ground state's gap by 0.14 eV. DD-RSH-CAM's share of exact exchange falls from 100% at short range to 30% at long range, which is the inverse of the crystal's electronic permittivity, and is half way between at 0.4 Å.", "The study in r²SCAN has these doubts. At a charge of −1, but for the move of the conduction-band bottom to HSE06's, electrons are bound hardly more deeply than in the perfect crystal, if at all, and may lie on the host. So that charge isn't counted. A separate search, for the crystal's doping limits, found this defect lower, with a formation energy at the valence-band top of 0.50 eV at a charge of +3. So which charges are stable isn't settled, nor is any level or energy that this undercuts. Whether a charge more negative than 0 is stable isn't known, since that turns on an energy that this method can't give. The hybrid ran only on its structures, so a level beside a charge of +3 and −1 isn't settled here either.", "As the Fermi level rises through the gap, the defect's charge seems to go from +1 to 0, then −1. (+1/0) lies 3.88 eV above the valence-band top and 2.05 eV below the conduction-band bottom. (0/−1) isn't settled, and came out 4.29 eV above the valence-band top and 1.64 eV below the conduction-band bottom.", "Counting from the valence-band top, the study from r²SCAN's energies, in HSE06's gap of 3.9 eV, has (+1/0) at 2.51 eV; (0/−1) at 2.99 eV. That puts (+1/0) 1.35 eV and (0/−1) 0.86 eV below HSE06's conduction-band bottom. Not all of that study's levels are settled.", "At a charge of +1, it has 5 O at 2.47 to 2.95 Å, 1 N at 2.79 Å and 1 Tl at 2.90 Å, and one Tl atom has moved 1.3 Å away from it. At a charge of 0, with one unpaired electron and 82% of the atoms' spin on one N and one O, it has 4 O at 2.45 to 2.75 Å, 1 N at 2.51 Å and 1 Tl at 2.92 Å, and one Tl atom has moved 1.4 Å away from it. At a charge of −1, with two unpaired electrons and 61% of the atoms' spin on two N, it has 4 O at 2.42 to 2.72 Å, 1 N at 2.53 Å and 1 Tl at 2.93 Å, and one Tl atom has moved 1.3 Å away from it.", "At a charge of 0, DD-RSH-CAM leaves a force of 1.3 eV/Å, net of any in the perfect cell, on an atom, so that state might gain up to some tenths of an eV by relaxing.", "The remaining notes are on the crystal's structure and ground state.", "Learned potentials relaxed some other structures of this formula and put them higher, and DFT didn't calculate them, so one may still be lower."], "on_the_method": {"known_error": "This sort of defect wasn't checked systematically, but donors' levels deeper than 0.1 eV were 0.4 eV from measured ones on average, and anion vacancies' 0.2 eV."}}, "run_times": {"this_property": ["Our DFT code, r²SCAN DFPT permittivity and Born charges with their ground state (11 atoms, 108 k-points, further k-points of its own for the field's response): 12 s on 16 vCPUs (AMD EPYC).", "Our DFT code, RPA@r²SCAN dielectric matrix at one q-point with its ground state (11 atoms, 4 k-points, 639 empty bands, 150 eV screening cutoff): 13 s on 16 vCPUs (Intel Xeon).", "Our DFT code, DD-RSH-CAM single point (11 atoms, 54 k-points): 40 s on 16 vCPUs (Intel Xeon).", "Our DFT code, DD-RSH-CAM's screened stand-in single point with band energies (11 atoms, 54 k-points, bands at 2 k-points): 62 s on 16 vCPUs (Intel Xeon).", "Our DFT code, r²SCAN single point (11 atoms, 250 k-points): 20 s on 4 vCPUs (Intel Xeon).", "Our DFT code, HSE06 single point with band energies (11 atoms, 54 k-points, bands at 2 k-points): 25 s on 16 vCPUs (AMD EPYC).", "Our DFT code, r²SCAN single point with band energies (11 atoms, 128 k-points, bands at 4 k-points): 13 s on 4 vCPUs (Intel Xeon).", "Our DFT code, r²SCAN DFPT Γ-point phonons, permittivity and Born charges with their ground state (11 atoms, 108 k-points, further k-points of its own for the field's response): 20 s on 16 vCPUs (AMD EPYC).", "pydefect, finite-size charge corrections, 10 runs: 2 to 3 s each on 4 vCPUs (AMD EPYC), summing to 25 s.", "Its runs, timed or not, include those on the perfect crystal, and the semilocal search for the defect's structures."]}}